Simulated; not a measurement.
{"material": "amorphous Ta₄₃Zr₃₅La₂₂ oxide", "nominal_atomic_percent": {"La": 7.09, "O": 67.79, "Ta": 13.85, "Zr": 11.27}, "how_its_cells_were_made": "The learned potential PET-MAD-S 1.6 cooled 6 melts of about 99 atoms (starting temperature 4100 to 4500 K) at 90 to 99 K/ps, with its pressure corrected to DFT's, to 45% of their starting temperature, and then to 300 K in a few ps. VASP, in r²SCAN+rVV10 without spin, then relaxed each glass's atoms and volume at 0 K. Springs kept the hot anions from pairing. So fast a quench leaves more disorder than a real glass has, and the composition may really crystallise or unmix.", "cell": "Number 4 of 6. One cell's values scatter about the glass's.", "atoms_in_the_cell": {"La": 8, "O": 69, "Ta": 14, "Zr": 11}, "structure": {"method": "A learned potential's quench, last relaxed in r²SCAN+rVV10 by our DFT code.", "cubic_cell_side_angstrom": 11.05, "positions_angstrom": {"La": [[4.56, 5.66, 5.35], [10.55, 0.22, 0.5], [10.16, 6.87, 8.84], [4.2, 4.37, 1.58], [4.28, 0.69, 10.7], [1.78, 2.69, 9.07], [7.26, 10.28, 5.58], [9.24, 8.29, 2.47]], "O": [[8.26, 6.55, 4.07], [5.95, 10.71, 1.1], [0.2, 1.48, 2.31], [1.07, 9.83, 4.91], [2.91, 4.72, 3.83], [8.61, 4.87, 10.29], [8.75, 1.24, 1.89], [10.34, 9.25, 9.44], [0.1, 6.05, 10.76], [9.07, 7.89, 6.68], [7.97, 2.48, 7.98], [2.64, 10.89, 1.75], [2.16, 2.04, 6.73], [11.01, 9.71, 2.1], [6.04, 1.32, 6.18], [5.59, 0.23, 3.5], [3.91, 9.38, 3.18], [5.51, 5.93, 3.1], [4.59, 1.81, 1.74], [2.29, 2.07, 0.29], [0.76, 5.32, 7.89], [9.45, 9.36, 4.68], [7.05, 9.01, 3.44], [8.58, 9.7, 0.5], [3.76, 3.73, 10.11], [8.19, 7.7, 9.74], [3.52, 6.21, 10.73], [5.69, 7.95, 1.06], [8.27, 10.36, 7.79], [8.78, 3.96, 2.49], [0.19, 3.9, 3.02], [1.21, 0.35, 9.71], [5.2, 10.06, 7.05], [5.48, 7.03, 9.19], [9.35, 3.46, 5.22], [10.56, 6.27, 2.2], [2.25, 6.96, 2.24], [8.78, 1.04, 6.01], [6.92, 4.64, 5.07], [10.93, 10.96, 7.28], [9.01, 0.62, 9.73], [0.48, 7.83, 3.77], [10.63, 2.57, 7.86], [3.07, 0.77, 4.85], [3.56, 9.61, 9.49], [1.66, 7.49, 9.24], [6.43, 7.1, 6.28], [6.39, 9.57, 9.53], [0.7, 8.25, 7.16], [7.62, 1.95, 3.99], [3.39, 5.24, 7.74], [1.7, 8.61, 0.47], [5.95, 4.25, 8.3], [2.47, 10.59, 7.23], [1.11, 4.27, 5.43], [0.51, 1.73, 4.85], [5.96, 4.99, 10.8], [2.2, 6.65, 5.52], [2.62, 2.38, 3.0], [4.11, 3.21, 5.6], [6.62, 2.18, 10.98], [10.53, 6.29, 5.38], [10.82, 3.19, 0.23], [4.03, 1.55, 8.62], [3.71, 7.76, 7.38], [1.84, 4.74, 1.15], [8.83, 5.23, 7.29], [6.28, 3.59, 2.4], [7.9, 6.19, 1.49]], "Ta": [[4.57, 5.14, 9.25], [3.74, 0.64, 3.01], [5.63, 9.34, 2.33], [10.77, 8.31, 5.45], [8.36, 9.68, 9.69], [8.11, 6.44, 5.96], [1.17, 0.32, 5.96], [1.82, 6.71, 0.29], [1.18, 2.93, 1.52], [2.39, 2.99, 4.86], [7.23, 5.14, 3.08], [2.09, 6.73, 7.39], [9.31, 1.03, 7.85], [4.89, 8.85, 8.47]], "Zr": [[1.36, 9.68, 8.82], [9.82, 4.9, 0.96], [4.16, 0.96, 6.8], [0.98, 5.77, 3.72], [9.73, 2.33, 3.47], [7.26, 3.5, 9.69], [7.41, 2.73, 5.85], [1.77, 9.0, 2.49], [6.79, 1.57, 2.07], [6.77, 6.84, 10.87], [10.54, 4.2, 6.62]]}}, "density": {"method": "The volume that VASP's r²SCAN+rVV10 gave after the learned potential's quench.", "known_error": "It was 4% from the measured density (root mean square) in 45 oxide glasses and dense films.", "g_per_cm3": 7.08}, "thermal_conductivity": {"method": "Calculated by the harmonic theory of Allen and Feldman, in r²SCAN+rVV10 without spin, by our plane-wave PAW DFT code. That relaxed the cell's atoms again at its volume, to 0.003 eV/Å, and found its force constants by perturbation theory, at 500 eV and Γ. They were interpolated to 4×4×4 wavevectors, with the long-ranged forces of the Born charges. A mode's diffusivity sums its couplings to the others by the heat flux, and we gave that sum's delta function a Gaussian's standard deviation of 1 meV, which is four spacings of the lower half of the modes. The modes have Bose–Einstein statistics, and the structure is frozen at every temperature. Anharmonicity, the long free paths of sound waves, any electrons' heat and a film's interfaces are left out.", "known_error": "It usually reads low, and it failed its check on films. For about 55 bulk oxide glasses at room temperature, it gave a median 0.8 of the measured value, and 0.65 to 1.1 for eight in ten. About a quarter of those were measured as diffusivities, which we multiplied by our own heat capacities. For 19 oxide and nitride films the median was 0.8 too, but that range was 0.5 to 1.6, and it predicted the changes between one laboratory's films no better than assuming none. In–Zn and In–Ga–Zn oxides read 0.45 to 0.75, and no oxide of Hf or Zr could be checked. Other temperatures are nearly unchecked, and the cold values can be much lower still, as Si₃N₄'s was at 100 K.", "cautions": ["Some of these results are doubtful; see the notes after them."], "at_300_k_w_per_m_k": 0.821, "along_x_y_and_z_at_300_k_w_per_m_k": [0.888, 0.779, 0.796], "by_temperature_w_per_m_k": {"100 K": 0.422, "150 K": 0.574, "200 K": 0.686, "250 K": 0.765, "300 K": 0.821, "400 K": 0.891, "500 K": 0.93, "600 K": 0.954}, "notes_on_the_results": {"cautions": ["In this cell, some interpolated modes away from Γ are imaginary, and are left out."]}}, "dielectric_response": {"method": "Perturbation theory in r²SCAN+rVV10 by our DFT code, on a shifted 2×2×2 mesh, with the ions' part from the harmonic modes at Γ. One soft mode can dominate that part in a cell.", "known_error": "These weren't themselves checked against measurements. In 356 oxide cells both constants were a median 2% above those of a method in VASP, whose static constant erred by about 25% against measured oxides. That one was 1.6 to 1.8 times too high for five of nine films with much La or Zr, and only 0.4 to 0.6 of the four highest measured constants, those of Nb₂O₅, SrTa₂O₆, LaLuO₃ and a bismuth borate.", "electronic_dielectric_constant": 4.53, "static_dielectric_constant": 25.3, "mean_born_charges_e": {"La": 4.42, "O": -2.51, "Ta": 5.73, "Zr": 5.23}}, "run_times": ["r²SCAN+rVV10 relaxation, perturbation theory with a field and Allen–Feldman sums in our DFT code (102 atoms): 576 s on 16 vCPUs (AMD EPYC)."]}